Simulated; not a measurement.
{"what": "The least recoil energy that knocks O off a surface, as in sputtering and in the ion step of plasma atomic layer etching", "surface": "bare β-Si₃N₄(10-10), then modified (2 N replaced by 3 O: 1 in the cell, or 0.8 per nm²)", "kick": "It's given to the O atom, along the outward normal.", "series": "Other records change the material, its ending, the modifier, its coverage, the kicked atoms or the angle.", "method": "Born–Oppenheimer molecular dynamics in plane-wave PAW DFT, with r²SCAN in VASP, a cutoff of 400 eV and no dipole correction. It has Γ alone, Gaussian smearing of 0.08 eV, whose free energy it follows, and the PAW files H, N, O and Si.", "search": "The kicked atoms are given one common velocity, and the rest start still, at 0 K. Velocity Verlet moves them on VASP's forces, with no thermostat and a time step that keeps each move under about 0.1 Å. As bonds stretch, the electrons are solved again from spin-polarised starts, and a lower state is taken. A trial near the threshold then goes back to about where that state became the lower. The energy that it still gains is added to the outward motion of the kicked atoms and their ligands. A trial ends once the leading atom has turned back, or has come clear, with whatever it carries, by 2.5 Å more than the covalent radii's sum and at least 4 Å, or by 0.8 Å less once it's over the whole slab and pulled by under 0.2 eV/Å. One that does neither in 1.6 ps or 700 steps, or that nears the slab's next image, counts as not leaving. One that is clear counts as leaving if it has energy to spare. That is its kinetic energy along the normal, less the binding that remains and the numerical drift of the total energy, of which a hot molecule, or one with atoms that weren't kicked, is charged only its rise's share. The binding comes from the slab and the fragment calculated apart, each neutral and as it stands. Kicks are tried until one that takes it off and one that doesn't lie within 6%. That assumes that a stronger kick never does less, which can fail where the atom runs into others or can take them with it. Where that seemed likely, a weaker kick was tried too.", "limits": "This is one site and one direction, and counts only the first flight. What leaves is taken to be neutral, and the electrons stay in their lowest state that was found. Their total spin is free to change, which a real flight may be too quick for, and would then cost more. There are no vibrations, which would spread the threshold, and no spin–orbit coupling, which would lower it for a heavy open-shell atom. It isn't the ion energy at which sputtering begins, since an ion passes on only part of its energy, and that has to be turned outwards.", "check_against_measurements": "Three thresholds in r²SCAN were checked against electron-beam damage. A threshold's largest part is the energy to free an atom, which was checked by 24 elements' cohesive energies, without zero-point or spin–orbit terms. In r²SCAN those are a mean of 0.36 eV (6%) off, and the differences between elements 0.51 eV (25%), of which 94% have the right sign. The three thresholds meet the marks that were set beforehand, and those differences miss theirs, of 20%. Neither check has a surface of this sort, so it's unchecked.", "slab": "H₁₂N₄₆O₃Si₃₆, over 132 Å². The slab was cut from the bulk crystal, with six planes of Si. Its lowest layers are held at the bulk's places, and their cut bonds are capped with H. Its top was annealed with the learned potential PET-MAD-S 1.6, and r²SCAN+rVV10 then chose among several forms. Of the surface before its modification: This is the cleaved face, on which half of the threefold Si atoms have sunk towards a fourth N. It has states in the gap. The modified layer is the lowest, in r²SCAN+rVV10 in our DFT code, of those that learned potentials proposed after 4,853 trial structures. A plasma leaves a layer that is less ordered, and often thicker. Its lattice is r²SCAN+rVV10's, from our DFT code. Its free atoms were relaxed in r²SCAN in VASP, to a largest force of 0.04 eV/Å.", "threshold_in_r²SCAN": {"eV": 9.2, "between_eV": [8.953, 9.445], "found": "as the middle of those two kicks, to within 2.7%", "the_O_leaves_just_above_it_as": "O", "ratio_to_the_frozen_removal_energy": 1.1}, "the_kicked_atoms": {"about": "In r²SCAN, before the kick. Bonds are judged by distance, up to 1.25 times the covalent radii's sum, but none is counted between a compound's cations, and only one for an H on a non-metal. Bader's charges scatter by about 0.1 e between like atoms.", "kicked_mass_Da": 16.0, "depth_of_the_O_under_the_highest_atom_Å": 0.0, "bonds_to_the_rest_Å": {"O–Si": [1.72, 1.72]}, "Bader_charges_e": {"the_kicked_O": -1.57, "mean_of_the_atoms_that_hold_it": {"Si": 3.06}}, "the_slab's_gap_on_these_k_points_eV": 2.25}, "frozen_removal_energy": {"about": "The energy to take the kicked atoms far away with every atom frozen, theirs and the slab's, as single points on the r²SCAN structure. The slab and the free atoms are each neutral, and each the lowest that a few starting spins led to. The other methods start from r²SCAN's electronic states, and only rVV10 has long-range dispersion. Nothing relaxes, so it's more than a desorption energy.", "eV": {"r²SCAN": 8.38, "r²SCAN+rVV10": 8.44, "PBEsol": 8.77, "RPBE": 7.92, "HSE06": 8.27}, "the_methods": "agree that it costs energy", "spread_eV": 0.85, "spread_%_of_r²SCAN's": 10.1, "moments_in_r²SCAN_μB": {"free O": 2, "the slab that is left": 0.0}}, "trials_in_r²SCAN": [{"kick_eV": 8.953, "outcome": "the O turned back", "after_fs": 118, "steps_calculated": 55, "highest_rise_Å": 2.47, "gained_by_changes_of_spin_state_eV": 0.01, "drift_of_the_total_energy_%_of_the_kick": 1.2}, {"kick_eV": 9.445, "outcome": "O leaves", "after_fs": 78, "steps_calculated": 41, "highest_rise_Å": 3.06, "kinetic_energy_along_the_normal_eV": 0.31, "binding_that_remains_eV": 0.13, "spare_eV": 0.07, "gained_by_changes_of_spin_state_eV": 0.01, "drift_of_the_total_energy_%_of_the_kick": 1.1}, {"kick_eV": 9.964, "outcome": "O leaves", "after_fs": 61, "steps_calculated": 37, "highest_rise_Å": 3.08, "kinetic_energy_along_the_normal_eV": 0.82, "binding_that_remains_eV": 0.13, "spare_eV": 0.6, "gained_by_changes_of_spin_state_eV": 0.02, "drift_of_the_total_energy_%_of_the_kick": 1.0}, {"kick_eV": 12.03, "outcome": "O leaves", "after_fs": 37, "steps_calculated": 33, "highest_rise_Å": 2.84, "kinetic_energy_along_the_normal_eV": 3.0, "binding_that_remains_eV": 0.16, "spare_eV": 2.73, "gained_by_changes_of_spin_state_eV": 0.02, "drift_of_the_total_energy_%_of_the_kick": 0.9}], "the_slowest_flight_that_left": {"about": "In r²SCAN, after the kick of 9.445 eV. The rise, the kinetic energy and the pull are along the normal, for the centre of mass of the kicked atoms with any ligands that hung on them, less any that have broken away. Their moment is that within the PAW spheres, which hold only part of it.", "columns": ["fs", "rise_Å", "kinetic_energy_eV", "the_cell's_potential_energy_eV", "pull_back_eV_per_Å", "moment_μB"], "rows": [[5.27, 0.53, 7.07, 2.36, 6.75, 0.0], [11.93, 1.06, 3.6, 5.49, 6.01, 0.0], [21.81, 1.58, 1.51, 6.97, 2.42, 1.15], [33.72, 2.01, 0.81, 7.18, 1.03, 1.36], [53.19, 2.53, 0.46, 8.02, 0.43, 1.43], [75.65, 3.01, 0.32, 8.7, 0.22, 1.48]], "hardest_pull_eV_per_Å": 6.92, "at_a_rise_of_Å": 0.62, "as_O_comes_clear": {"angle_from_the_normal_deg": 11, "kinetic_energy_of_its_sideways_motion_eV": 0.01, "kinetic_energy_of_the_slab_eV": 0.65, "largest_move_of_an_atom_of_the_slab_Å": 1.12}}, "least_energy_of_a_particle_that_could_give_the_kick": {"about": "By the kinematics of one elastic head-on collision, from the r²SCAN threshold. They hold only for one direct hit from behind the atom, as by an electron that has crossed a thin foil, and aren't thresholds for a plasma's ions.", "an_ion_eV": {"He": 14.4, "Ne": 9.32, "Ar": 11.3, "Kr": 17.1, "Xe": 23.8}, "an_electron_keV": 63.2}, "tests_of_the_method": {"The frozen removal energy in r²SCAN on a shifted 2×2 mesh": {"eV": 8.39, "difference_eV": 0.01, "difference_%": 0.1}, "The whole search in PBEsol, on the slab relaxed in it at the same lattice": {"eV": 10.11, "difference_eV": 0.91, "difference_%": 9.9, "between_eV": [9.948, 10.21]}, "The whole search in RPBE, on the slab relaxed in it at the same lattice": {"eV": 8.96, "difference_eV": -0.24, "difference_%": -2.6, "between_eV": [8.937, 9.429], "note": "The kicks that were tried don't resolve this difference."}}, "structure": {"about": "In Å, with atoms counted from 0.", "cell": [[11.558, 0.0, 0.0], [-1.572, 11.451, 0.0], [0.0, 0.0, 21.9]], "symbols": ["Si", "Si", "Si", "Si", "Si", "Si", "N", "N", "N", "N", "N", "N", "N", "N", "N", "N", "N", "N", "N", "N", "N", "N", "N", "N", "Si", "Si", "Si", "Si", "Si", "Si", "Si", "Si", "Si", "Si", "Si", "Si", "H", "H", "H", "H", "H", "H", "H", "H", "H", "H", "H", "H", "N", "N", "N", "N", "N", "N", "N", "N", "N", "N", "N", "N", "Si", "Si", "Si", "Si", "Si", "Si", "Si", "Si", "Si", "Si", "Si", "Si", "N", "N", "N", "N", "N", "N", "N", "N", "N", "N", "N", "Si", "Si", "Si", "Si", "Si", "Si", "N", "N", "N", "N", "O", "N", "O", "O"], "positions": [[8.683, 2.225, 3.477], [10.872, 0.317, 3.477], [6.495, 4.134, 3.477], [-0.071, 9.859, 3.477], [2.118, 7.951, 3.477], [4.306, 6.042, 3.477], [5.232, 0.477, 3.956], [5.848, 10.02, 3.956], [3.044, 2.386, 3.956], [8.037, 8.111, 3.956], [10.225, 6.203, 3.956], [0.855, 4.294, 3.956], [7.058, 2.571, 3.975], [9.247, 0.663, 3.975], [4.87, 4.48, 3.975], [9.863, 10.205, 3.975], [0.493, 8.297, 3.975], [2.681, 6.388, 3.975], [3.159, 9.145, 4.179], [5.348, 7.237, 4.179], [0.971, 11.054, 4.179], [7.536, 5.328, 4.179], [9.725, 3.42, 4.179], [0.355, 1.511, 4.179], [2.614, 10.729, 4.629], [4.802, 8.82, 4.629], [1.998, 1.186, 4.629], [6.991, 6.912, 4.629], [9.18, 5.004, 4.629], [-0.19, 3.095, 4.629], [6.138, 1.516, 4.997], [6.754, 11.059, 4.997], [3.95, 3.425, 4.997], [8.943, 9.15, 4.997], [-0.427, 7.242, 4.997], [1.761, 5.333, 4.997], [4.838, 0.961, 3.159], [5.454, 10.504, 3.159], [2.649, 2.87, 3.159], [7.642, 8.595, 3.159], [9.831, 6.686, 3.159], [0.461, 4.778, 3.159], [8.768, 2.326, 2.0], [10.956, 0.417, 2.0], [6.58, 4.234, 2.0], [0.014, 9.96, 2.0], [2.203, 8.051, 2.0], [4.391, 6.142, 2.0], [7.252, 0.59, 5.939], [7.843, 10.107, 5.952], [5.101, 2.541, 5.943], [10.053, 8.228, 5.938], [0.716, 6.355, 5.944], [2.904, 4.443, 5.944], [2.613, 10.75, 6.416], [4.848, 8.861, 6.385], [2.241, 1.368, 6.307], [7.051, 6.944, 6.384], [9.227, 4.986, 6.414], [-0.014, 3.335, 6.308], [3.914, 10.039, 7.366], [6.105, 8.082, 7.279], [3.27, 0.496, 7.401], [8.342, 6.18, 7.364], [10.536, 4.241, 7.399], [1.109, 2.348, 7.146], [7.323, 0.595, 7.719], [7.951, 10.22, 7.699], [5.114, 2.495, 7.703], [10.06, 8.288, 7.718], [0.684, 6.357, 7.705], [2.93, 4.462, 7.661], [8.983, 0.339, 8.162], [4.597, 4.183, 8.131], [0.226, 8.025, 8.094], [2.429, 6.075, 8.131], [2.881, 8.874, 8.333], [5.135, 6.976, 8.341], [0.62, 10.845, 8.421], [7.321, 5.002, 8.329], [4.796, 10.912, 8.389], [9.082, 7.175, 8.388], [-0.203, 5.207, 8.416], [1.242, 9.308, 8.216], [3.481, 7.33, 8.246], [-1.086, 11.253, 8.685], [5.709, 5.386, 8.246], [7.974, 3.438, 8.212], [10.217, 1.398, 8.683], [9.583, 3.03, 8.415], [6.831, 2.266, 8.095], [-1.978, 9.895, 8.161], [0.094, 1.193, 7.767], [1.942, 3.312, 8.2], [4.112, 1.446, 8.415], [6.944, 9.052, 8.238], [11.037, 0.494, 9.897]], "held_atoms": [0, 1, 2, 3, 4, 5, 6, 7, 8, 9, 10, 11, 12, 13, 14, 15, 16, 17, 18, 19, 20, 21, 22, 23, 24, 25, 26, 27, 28, 29, 30, 31, 32, 33, 34, 35, 36, 37, 38, 39, 40, 41, 42, 43, 44, 45, 46, 47], "kicked_atoms": [96], "direction_of_the_kick": [0, 0, 1], "moves_of_over_0.2_Å_by_the_end_of_the_trial_at_9.445_eV": {"N 56": [-0.33, -0.23, 0.15], "N 59": [-0.19, -0.35, 0.15], "Si 65": [-0.16, -0.18, 0.44], "Si 85": [0.26, -0.17, 0.41], "Si 88": [-0.21, 0.24, 0.42], "N 92": [0.1, 0.12, 1.11], "O 96": [0.22, 0.25, 3.06]}}, "run_times": ["r²SCAN relaxation in VASP (97 atoms): 632 s on 16 vCPUs (AMD EPYC).", "single point in VASP (r²SCAN), 7 runs (96 to 97 atoms): 71 to 629 s each on 16 vCPUs (AMD EPYC).", "single points of a free atom or molecule in VASP, in several spin states (r²SCAN) (1 atoms): 37 s on 16 vCPUs (AMD EPYC).", "a leg of a r²SCAN trajectory in VASP, 8 runs (97 atoms): 454 to 5,141 s each on 16 vCPUs (AMD EPYC, Intel Xeon).", "PBEsol relaxation in VASP (97 atoms): 338 s on 16 vCPUs (AMD EPYC).", "a leg of a PBEsol trajectory in VASP, 4 runs (97 atoms): 1,972 to 3,853 s each on 16 vCPUs (AMD EPYC, Intel Xeon).", "single point in VASP (PBEsol), 3 runs (96 atoms): 147 to 289 s each on 16 vCPUs (AMD EPYC, Intel Xeon).", "single points of a free atom or molecule in VASP, in several spin states (PBEsol) (1 atoms): 27 s on 16 vCPUs (AMD EPYC).", "RPBE relaxation in VASP (97 atoms): 318 s on 16 vCPUs (Intel Xeon).", "a leg of a RPBE trajectory in VASP, 2 runs (97 atoms): 2,267 to 3,182 s each on 16 vCPUs (AMD EPYC).", "single point in VASP (RPBE), 2 runs (96 atoms): 209 to 216 s each on 16 vCPUs (AMD EPYC, Intel Xeon).", "single points of a free atom or molecule in VASP, in several spin states (RPBE) (1 atoms): 9 s on 16 vCPUs (AMD EPYC).", "single points in VASP (r²SCAN, r²SCAN+rVV10, PBEsol, RPBE), 2 runs (96 to 97 atoms): 118 to 469 s each on 16 vCPUs (AMD EPYC, Intel Xeon).", "single points of a free atom or molecule in VASP, in several spin states (r²SCAN, r²SCAN+rVV10, PBEsol, RPBE) (1 atoms): 45 s on 16 vCPUs (AMD EPYC).", "r²SCAN single point in VASP, with Bader's charges by critic2 (97 atoms): 142 s on 16 vCPUs (AMD EPYC).", "single points in VASP (r²SCAN, HSE06), 2 runs (96 to 97 atoms): 219 to 710 s each on 16 vCPUs (AMD EPYC).", "single points of a free atom or molecule in VASP, in several spin states (r²SCAN, HSE06) (1 atoms): 55 s on 16 vCPUs (AMD EPYC)."]}